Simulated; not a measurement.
{"formula": "K2Zr(IO3)6", "space_group": "R-3", "property": "lattice thermal conductivity", "of": {"temperature_K": 300}, "method": {"name": "the phonons' Boltzmann equation with three-phonon, four-phonon and isotope scattering, and wave-like tunnelling between branches, on forces from r²SCAN", "program": "The DFT code, phono3py 4.13 and FourPhonon 1.3, with our own scripts for the force constants", "known_error": "In our test of r²SCAN near 300 K on 44 crystals that are bonded in three dimensions, it lay typically 13% above single crystals' measured values and 50% above polycrystals', and one in ten was off by a factor of 2."}, "notes": ["The crystal is taken as perfectly ordered, and any mixing of its elements on one kind of site, as in a solid solution, would usually lower the conductivity, and greatly if their masses differ widely.", "The conductivity is a mean over directions, for the perfect lattice as it is at 0 K, whether or not that survives to this temperature.", "The force constants were fitted to the forces in 52 randomly displaced supercells, with Born charges found by perturbation theory with r²SCAN.", "The strongest bonds set the cubic forces' share, which says little of a loosely held atom.", "The carriers' medians are weighted by the heat that each mode carries, and that of the free path needn't be the product of the other two. These medians follow whichever modes still carry the heat, so more scattering can raise them.", "Branches are counted from the lowest at each wavevector.", "The phonons' mesh has 375 wavevectors, and a listed mode's share of the heat is that of all its equivalent wavevectors together. The modes nearest Γ also stand for the longer waves that the mesh misses, so their shares, and those of the lowest frequencies, depend on the mesh.", "Tunnelling between branches is in the conductivity, and is left out of the shares of the heat and of the medians.", "An element's sites are numbered in the order in which the structure lists them.", "Wavevectors q are in the reciprocal axes of the conventional cell.", "The values leave out spin–orbit coupling.", "The remaining notes are on the crystal's structure and ground state.", "The gap in r²SCAN is typically 20 to 30% too narrow, by our tests."], "structure": {"cell": {"a": 11.453, "c": 11.488}, "sites": [["K", "6c", 0, 0, 0.3277], ["Zr", "3a", 0, 0, 0], ["I", "18f", 0.0094, 0.3936, 0.7814], ["O", "18f", 0.0498, 0.5772, 0.3555], ["O", "18f", 0.0538, 0.1625, 0.1115], ["O", "18f", 0.0738, 0.552, 0.1166]], "relaxed_in": "r²SCAN", "starting_structure": "a calculated one from the Materials Cloud three-dimensional crystals database, as copied in the data set Massive Atomic Diversity"}, "values": {"conductivity_W_per_m_K": 1.3, "conductivity_by_axis_W_per_m_K": {"a": 1.3, "b": 1.3, "c": 1.2}, "isotopically_pure_conductivity_W_per_m_K": 1.3, "conductivity_in_100_nm_grains_W_per_m_K": 1.1, "conductivity_by_axis_within_one_100_nm_grain_W_per_m_K": {"a": 1.1, "b": 1.1, "c": 1.1}, "frequency_below_which_heat_is_carried_in_100_nm_grains_cm-1": {"50%": 44, "90%": 253}, "percent_of_heat_by_the_lowest_three_branches_in_100_nm_grains": 60, "lattice_thermal_diffusivity_mm2_per_s": 0.62, "isochoric_heat_capacity_MJ_per_m3_K": 2.02, "heat_carriers": {"median_free_path_nm": 10, "median_speed_km_per_s": 1.9, "median_lifetime_ps": 4.8, "percent_of_heat_capacity_that_carries_half_the_heat": 0.93}, "frequency_below_which_heat_is_carried_cm-1": {"50%": 39, "90%": 201}, "percent_of_heat_by_frequency_cm-1": {"0 to 50": 64, "50 to 100": 17, "100 to 150": 6, "150 to 200": 3, "200 to 250": 1, "250 to 300": 2, "300 to 350": 2, "350 to 400": 2, "over 400": 3}, "percent_of_heat_by_branch": {"1": 22, "2": 22, "3": 21, "4": 2, "5": 2, "6": 1, "7 to 81": 28}, "modes_that_carry_the_most_heat": [{"branch": 3, "at": "q = (1/5, 0, 0)", "equivalent_wavevectors": 6, "frequency_cm-1": 24, "speed_km_per_s": 3.5, "lifetime_ps": 13, "percent_of_heat": 5.2}, {"branch": 2, "at": "q = (1/5, 0, 0)", "equivalent_wavevectors": 6, "frequency_cm-1": 17, "speed_km_per_s": 2.4, "lifetime_ps": 23, "percent_of_heat": 4.4}, {"branch": 3, "at": "q = (1/5, 0, 1/5)", "equivalent_wavevectors": 6, "frequency_cm-1": 31, "speed_km_per_s": 3.5, "lifetime_ps": 9.2, "percent_of_heat": 3.0}, {"branch": 1, "at": "q = (1/5, 0, 0)", "equivalent_wavevectors": 6, "frequency_cm-1": 12, "speed_km_per_s": 1.8, "lifetime_ps": 27, "percent_of_heat": 2.8}, {"branch": 1, "at": "q = (0, 1/5, 1/5)", "equivalent_wavevectors": 6, "frequency_cm-1": 17, "speed_km_per_s": 2.3, "lifetime_ps": 18, "percent_of_heat": 2.6}, {"branch": 3, "at": "q = (0, 1/5, 1/5)", "equivalent_wavevectors": 6, "frequency_cm-1": 31, "speed_km_per_s": 3.4, "lifetime_ps": 8.1, "percent_of_heat": 2.5}, {"branch": 2, "at": "q = (0, 1/5, 1/5)", "equivalent_wavevectors": 6, "frequency_cm-1": 21, "speed_km_per_s": 2.4, "lifetime_ps": 14, "percent_of_heat": 2.1}, {"branch": 1, "at": "q = (1/5, 0, 1/5)", "equivalent_wavevectors": 6, "frequency_cm-1": 18, "speed_km_per_s": 2.4, "lifetime_ps": 13, "percent_of_heat": 2.0}], "heat_capacity_weighted_anharmonic_linewidth_percent_of_frequency": 3.2, "cubic_forces_at_classical_thermal_displacements_percent_of_harmonic": 16, "four_phonon_percent_of_heat_carrying_phonons_scattering": 10, "tunnelling_percent_of_conductivity": 30}, "ground_state": {"method": "r²SCAN", "program": "dft", "energy_above_hull_meV_per_atom": 0, "magnetic_order": "none"}, "notes_on_the_results": {"notes": ["The conductivity would be 9% higher without four-phonon scattering, and unchanged in the relaxation-time approximation.", "Our own correction for the longest sound waves, which phono3py's mesh samples poorly, gives 9% of the conductivity.", "The grains' walls are taken to scatter every phonon. The conductivity in grains includes 0.38 W/(m K) of tunnelling, which was calculated again with the walls' scattering added to the modes' widths. The values by axis within one grain include tunnelling.", "Tunnelling isn't calculated again for the mean values without four-phonon scattering and with one isotope of each element, but is held at 0.38 W/(m K).", "By the fitted force constants, the lowest optical mode at Γ is 54 cm⁻¹, moving the atoms mostly perpendicular to c, with 68% of its kinetic energy on I and 32% on O (23% on O2); and the lowest mode of the waves that double the cell, at q = (1/2, 0, 1/2), is 38 cm⁻¹, moving the atoms mostly perpendicular to c, with 60% of its kinetic energy on I, 24% on O (11% on O2) and 12% on Zr. Under 40 cm⁻¹ the fit can be off by tens of cm⁻¹, and can hide a weak instability. A mode can be low because its atoms are heavy, so these shares needn't show which atom is held most loosely.", "A separate calculation of its harmonic spectrum, by frozen waves, found no imaginary mode at its own wavevectors."]}, "run_times": {"this_property": ["Drawing of randomly displaced supercells: 2 s on 4 vCPUs (AMD EPYC).", "r²SCAN single point, 56 runs: from 10 s (81 atoms, 4 k-points) to 61 s (135 atoms, 2×2×2 k-mesh) on 16 vCPUs (AMD EPYC), summing to 19 min.", "r²SCAN DFPT permittivity and Born charges with their ground state (27 atoms, 3×3×3 k-mesh, further k-points of its own for the field's response): 17 s on 16 vCPUs (AMD EPYC).", "phono3py and FourPhonon, phonon Boltzmann transport with three-phonon scattering and randomly sampled four-phonon processes, after a fit of force constants to given forces (27 atoms, 375 three-phonon q-points): 12 min on 16 vCPUs (AMD EPYC).", "Together these used 8.3 vCPU-hours."]}}